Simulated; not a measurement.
{"formula": "Ta3SBr6Cl", "space_group": "P3m1", "property": "refractive index and optical absorption", "method": {"name": "r²SCAN+rVV10 by independent particles, moved to HSE06's gap, without excitons, local fields, phonons or spin–orbit coupling", "program": "dft", "known_error": "In our tests on 54 crystals with direct gaps over 1.2 eV, it missed the refractive index measured below the gap by 3% on average, while Abbe numbers were about a quarter too high, and absorption near the edge was often only half the measured."}, "notes": ["Local fields would lower the index and the absorption most for light polarised perpendicular to its layers. In our tests on four layered semiconductors, that index less the one within the layers was 0.2 to 0.6 too high, so a large birefringence may be half the real one, and a small one many times too small or of the wrong sign.", "The onsets share the error of HSE06's gap. We have no test on such crystals, and in our tests on other compounds of early transition metals HSE06 was usually wider than the measured gap, mostly an edge of absorption, by 0.4 to 1.0 eV."], "caution": "The crystal's structure or ground state is in some doubt; see the notes after the results.", "structure": {"cell": {"a": 7.02, "c": 6.347}, "sites": [["Ta", "3d", 0.1352, 0.8648, 0], ["S", "1a", 0, 0, 0.273], ["Br", "3d", 0.5021, 0.4979, 0.2278], ["Br", "3d", 0.8299, 0.1701, 0.7319], ["Cl", "1b", "1/3", "2/3", 0.8056]], "relaxed_in": "r²SCAN+rVV10", "starting_structure": "a calculated one, made by putting other elements into a structure from the Materials Project or the Crystallography Open Database and relaxing it with the learned potential PET-OMat"}, "values": {"refractive_index_at_long_wavelengths": 2.58, "electronic_permittivity": 6.64, "refractive_index_at_589_nm": 2.46, "refractive_index_at_589_nm_by_polarisation": {"across c": 2.32, "along c": 2.74}, "birefringence_at_long_wavelengths": 0.338, "birefringence_at_589_nm": 0.422, "abbe_number": null, "onset_of_direct_absorption_at_1_per_μm_eV": 1.59, "onset_above_band_gap_eV": 0.0, "onset_of_direct_absorption_at_10_per_μm_eV": 1.84, "direct_absorption_at_589_nm_per_μm": 5.9, "efficiency_of_an_ideal_solar_cell_0.5_μm_thick_by_direct_absorption_percent": 30.0}, "ground_state": {"method": "r²SCAN+rVV10", "program": "dft", "energy_above_hull_meV_per_atom": 9, "magnetic_order": "none"}, "notes_on_the_results": {"notes": ["Every transition is moved up by 0.58 eV, which makes the least direct gap 1.59 eV, as in HSE06. That is also its band gap.", "The transition across r²SCAN+rVV10's least direct gap, at M, is weak: its Kane energy 2|p|²/m is 0.12 eV, as a mean over polarisations (0.17 across c and 0.02 along c). The first transition at that point whose mean Kane energy is 1 eV or more lies 2.59 eV higher.", "The polarisations' onsets lie close together: their spread, from where one reaches 1 per μm to where all do, is 0.06 eV.", "Up to 9 eV, the mean ε₂, smoothed by 0.1 eV, has 5 peaks, of which the lowest in energy and the most prominent are 3.1 at 1.9 eV, 4.5 at 3.5 eV, 8.0 at 4.5 eV and 8.0 at 7.8 eV.", "Light of 589 nm lies above the direct gap, so the index there is the real part of a complex one, which we haven't tested and which can change fast with the wavelength. The mean index doesn't rise from 656 nm to 486, where it is 2.80 and 2.59, so it has no Abbe number.", "Sunlight (AM1.5G) offers 25.7 mA/cm² above the band gap of 1.59 eV, of which a film 500 nm thick on a mirror, with no reflection at its front, absorbs 25.2. With only the radiative loss of a perfect absorber with that gap, a film's efficiency would be 30.0%.", "The remaining notes are on the crystal's structure and ground state.", "At its size, the gap in r²SCAN+rVV10 is typically 20 to 40% too narrow, by our tests, and can be under half the real one."]}, "run_times": {"this_property": ["HSE06 single point with band energies (11 atoms, 80 k-points, bands at 4 k-points): 23 s on 16 vCPUs (AMD EPYC).", "r²SCAN+rVV10 single point with independent-particle optics (11 atoms, 80 k-points, 112 bands, k·p interpolation between the k-points): 67 s on 4 vCPUs (Intel Xeon).", "r²SCAN+rVV10 single point with independent-particle optics (11 atoms, 80 k-points, 1 k-point for the optics, 32 empty bands): 28 s on 4 vCPUs (Intel Xeon).", "Together these used 12 vCPU-minutes."]}}